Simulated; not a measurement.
{"formula": "Ba2MgGe2O7", "space_group": "P-42_1m", "property": "effective masses", "method": {"name": "r²SCAN without spin–orbit coupling or phonons, as the bare bands' conductivity masses, averaged over each edge's carriers at 300 K", "program": "The DFT code and BoltzTraP2 26.3.1"}, "notes": ["A carrier's mass is the harmonic mean over directions.", "The distance to the next band is the least at one k-point, among the states within 0.1 eV of the edge.", "Coordinates of k are in the reciprocal axes of the conventional cell.", "The remaining notes are on the crystal's structure and ground state.", "The gap in r²SCAN is typically 20 to 30% too narrow, by our tests."], "caution": "Some of these results are doubtful; see the notes after them.", "structure": {"cell": {"a": 8.387, "c": 5.562}, "sites": [["Ba", "4e", 0.1651, 0.6651, 0.491], ["Mg", "2a", 0, 0, 0], ["Ge", "4e", 0.3589, 0.8589, 0.0421], ["O", "2c", 0, 0.5, 0.8393], ["O", "4e", 0.3612, 0.8612, 0.7315], ["O", "8f", 0.0793, 0.1829, 0.8142]], "relaxed_in": "r²SCAN", "starting_structure": "a calculated one from the Materials Project"}, "values": {"electron_mass_mₑ": 0.43, "electron_masses_by_direction_mₑ": {"in the ab plane": 0.42, "along c": 0.45}, "electron_density_of_states_mass_mₑ": 0.42, "effective_density_of_conduction_states_at_300_K_per_cm3": 6.8e+18, "conduction_bottom_at": "Γ", "distance_to_the_next_conduction_band_eV": 1.78, "hole_mass_mₑ": 11, "hole_masses_by_direction_mₑ": {"in the ab plane": 16, "along c": 6.8}, "hole_density_of_states_mass_mₑ": 17, "effective_density_of_valence_states_at_300_K_per_cm3": 1.8e+21, "valence_top_at": "near k = (0.33, 0.33, 0.5)", "distance_to_the_next_valence_band_eV": 0.0}, "ground_state": {"method": "r²SCAN", "program": "dft", "energy_above_hull_meV_per_atom": 0, "magnetic_order": "none"}, "notes_on_the_results": {"on_the_method": {"known_error": "We have no test on bands as narrow as its holes', whose masses depend strongly on the functional, and whose real carriers often hop as small polarons, while in our tests the electrons' masses of 12 semiconductors were 8% off HSE06's."}}, "run_times": {"this_property": ["r²SCAN single point with band energies, 6 runs (24 atoms, 24 k-points): from 14 s (bands at 24 k-points) to 76 s (bands at 320 k-points) on 16 vCPUs, summing to 3.9 min.", "r²SCAN single point with band energies (24 atoms, 24 k-points, bands at 1 k-point): 11 s on 4 vCPUs (AMD EPYC).", "BoltzTraP2, band interpolation and Boltzmann transport (24 atoms, 14 bands, 250 irreducible k-points): 7 s on 4 vCPUs (AMD EPYC).", "Together these used 63 vCPU-minutes."]}}